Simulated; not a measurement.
{"formula": "C7H15B10N", "space_group": "P-1", "property": "spin–orbit splittings at the band edges", "method": {"name": "r²SCAN with spin–orbit coupling", "program": "dft", "known_error": "In our tests on 11 semiconductors with no atom heavier than tellurium, r²SCAN's split-off energies were typically 5% under the measured ones (in Carrier and Wei, arXiv:cond-mat/0403409), while its gaps are usually too narrow, and its spin splittings have had only one test against measurement (Sakano et al., arXiv:1205.3005)."}, "notes": ["The bands, and so the gap, were made self-consistent with spin–orbit coupling, with no atom moved.", "The crystal has an inversion, which with time reversal keeps every level twofold, so no band's spins are split.", "Coordinates of k are in the reciprocal axes of the conventional cell.", "The remaining notes are on the crystal's structure and ground state.", "In a crystal of molecules, the gap in r²SCAN+rVV10 was typically 35 to 45% narrower than by G₀W₀ in our tests."], "values": {"r²SCAN_gap_without_the_coupling_eV": 4.19, "r²SCAN_gap_with_the_coupling_eV": 4.19, "valence_top_at": "near k = (−0.29, 0.12, 0.46)", "conduction_bottom_at": "zone-boundary point k = (0.5, 0, 0)", "valence_spin_splitting_meV": 0, "valence_spin_splitting_coefficient_α_eV_Å": 0, "conduction_spin_splitting_meV": 0, "conduction_spin_splitting_coefficient_α_eV_Å": 0}, "structure": {"cell": {"a": 7.141, "b": 7.558, "c": 10.924, "alpha": 99.99, "beta": 91.34, "gamma": 90.64}, "sites": [["C", "2i", 0.0242, 0.0656, 0.3108], ["C", "2i", 0.0673, 0.8995, 0.2409], ["C", "2i", 0.12, 0.818, 0.7353], ["C", "2i", 0.1329, 0.1266, 0.4181], ["C", "2i", 0.2144, 0.8035, 0.2797], ["C", "2i", 0.314, 0.8757, 0.3875], ["C", "2i", 0.3422, 0.8282, 0.6967], ["H", "2i", -0.01, 0.847, 0.1558], ["H", "2i", 0.021, 0.1608, 0.0587], ["H", "2i", 0.0935, 0.4423, 0.2757], ["H", "2i", 0.1065, 0.2559, 0.4751], ["H", "2i", 0.1666, 0.627, 0.5261], ["H", "2i", 0.1532, 0.4625, 0.945], ["H", "2i", 0.2533, 0.6761, 0.226], ["H", "2i", 0.2643, 0.3242, 0.6762], ["H", "2i", 0.2852, 0.0796, 0.8703], ["H", "2i", 0.3707, 0.923, 0.6352], ["H", "2i", 0.3652, 0.123, 0.1742], ["H", "2i", 0.3874, 0.8032, 0.0406], ["H", "2i", 0.4328, 0.8061, 0.4197], ["H", "2i", 0.439, 0.4096, 0.3935], ["H", "2i", 0.4382, 0.5117, 0.1264], ["B", "2i", 0.0627, 0.6044, 0.7522], ["B", "2i", 0.107, 0.7755, 0.8831], ["B", "2i", 0.2058, 0.5602, 0.8782], ["B", "2i", 0.2116, 0.6436, 0.6322], ["B", "2i", 0.2701, 0.4789, 0.7222], ["B", "2i", 0.2838, 0.9214, 0.844], ["B", "2i", 0.3418, 0.7581, 0.9348], ["B", "2i", 0.443, 0.5742, 0.8357], ["B", "2i", 0.4465, 0.6259, 0.6834], ["B", "2i", 0.4906, 0.7969, 0.8139], ["N", "2i", 0.274, 0.0343, 0.4564]], "relaxed_in": "r²SCAN+rVV10", "starting_structure": "a measured one from the Crystallography Open Database"}, "ground_state": {"method": "r²SCAN+rVV10", "program": "dft", "energy_above_hull_meV_per_atom": 202, "magnetic_order": "none"}, "notes_on_the_results": {"notes": ["Without the coupling, neither edge is a threefold level that lies clear of the other bands, so no split-off energy is given.", "The remaining notes are on the crystal's structure and ground state.", "Its volume ends 5% smaller than in the measured structure from which it began. The calculation leaves out thermal and zero-point expansion."]}, "run_times": {"this_property": ["r²SCAN single point, 2 runs (66 atoms): 7 s (18 k-points) and 16 s (72 k-points) on 16 vCPUs (AMD EPYC).", "r²SCAN single point with band energies, 2 runs (66 atoms, 18 k-points): 13 s (bands at 22 k-points) and 21 s (bands at 82 k-points) on 16 vCPUs (AMD EPYC).", "r²SCAN+SOC single point with band energies (66 atoms, 18 k-points, with a search for the band edges over many further k-points): 22 s on 16 vCPUs (Intel Xeon).", "Together these used 21 vCPU-minutes."]}}